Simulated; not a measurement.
{"formula": "Pd2PtZn5", "space_group": "I4/mmm", "property": "orbital make-up of the electronic states", "method": {"name": "r²SCAN, with Löwdin's projections of the states", "program": "our DFT code", "known_error": "In our tests on 61 crystals, our DFT code and VASP agreed within 0.05 eV on a centre and 1 point on a share nine times in ten, but another choice of orbitals often changes a share by 10 to 60% of itself, and typically moves a centre by 0.1 eV, or by 0.3 for an early metal's d and 0.7 for a metal's p."}, "notes": ["Our DFT code projects the states on free atoms' orbitals, made orthogonal by Löwdin's method, and our own script averages over energy, so counts and shares are approximate.", "A shell's centre is the mean energy of the middle 80% of its filled states, over all its element's atoms, and its marks are the means around their 10% and 90% points. Its count includes its share of the bonds, so a formally empty shell has one too.", "In our tests against measurement (in arXiv:1505.05245 and arXiv:2007.11150), r²SCAN put the d states of Zn and Cd 1.6 to 3.2 eV too high.", "Energies are from the Fermi level, and states are counted down to −12 eV, or −17 for Zn 3d. A shell may have gaps between its marks, so its centre is a mean and needn't be a level. Weight in a distant band can pull a mark far out, and the centre too.", "Densities of states are of both spins, and are converged to about 5%, except beside narrow peaks and in dips. Those at the Fermi level are averaged over about 0.1 eV, so beside a steep edge they take in its tail.", "These states are calculated without spin–orbit coupling, which would split Pt 5d."], "caution": "Some of these results are doubtful; see the notes after them.", "structure": {"cell": {"a": 3.957, "c": 14.351}, "sites": [["Pd", "4e", 0, 0, 0.2486], ["Pt", "2a", 0, 0, 0], ["Zn", "2b", 0, 0, 0.5], ["Zn", "8g", 0, 0.5, 0.1282]], "relaxed_in": "r²SCAN", "starting_structure": "a calculated one from the Alexandria database"}, "values": {"filled_shells": {"Pd 4d": {"electrons_per_atom": 9.5, "centre_eV": -3.27, "lower_mark_eV": -5.5, "upper_mark_eV": -1.8}, "Pt 5d": {"electrons_per_atom": 9.4, "centre_eV": -3.6, "lower_mark_eV": -6.1, "upper_mark_eV": -2.1}, "Zn 3d": {"electrons_per_atom": 10.0, "centre_eV": -7.65, "lower_mark_eV": -8.3, "upper_mark_eV": -6.9}}, "states_at_the_fermi_level_per_eV_per_atom": 0.27, "mean_states_per_eV_per_atom_in_ranges_from_the_fermi_level": {"−1.5 to 0 eV": 0.31, "−0.3 to 0 eV": 0.29, "0 to 0.3 eV": 0.26, "0 to 1.5 eV": 0.26}, "shares_at_the_fermi_level_percent": {"Pd 4d": 19, "Pt 5d": 9, "Zn 3d": 2, "the rest": 71}, "states_at_the_fermi_level_per_eV_per_atom_of_its_element": {"Pd 4d": 0.2, "Pt 5d": 0.2, "Zn 3d": 0.007}}, "ground_state": {"method": "r²SCAN", "program": "our DFT code", "energy_above_hull_meV_per_atom": 42, "magnetic_order": "none"}, "notes_on_the_results": {"notes": ["Within 1.5 eV of the Fermi level the density of states, per eV and atom and averaged over about 0.1 eV, is highest (0.44) at the lower end of that range. Within 1.5 eV of the Fermi level it is lowest (0.23) at the upper end of that range.", "The rest of the states lies in shells that aren't named, such as most elements' outer s, or in no orbital, as between the atoms. At the Fermi level it is so large that the named shells are a poor description. Most metals' empty p shells aren't projected on, so their neighbours' counts and shares take in part of that weight."]}, "run_times": {"this_property": ["Our DFT code, r²SCAN single point with density of states (8 atoms, 9×9×9 k-mesh, 17×17×17 k-mesh for the density of states): 19 s on 16 vCPUs (AMD EPYC)."]}}